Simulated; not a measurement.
{"material": "Fm-3m Cu(110) on P-3m1 PtTe₂(0001)", "family": "joints between two conductors", "design": {"substrate": "PtTe2", "film": "Cu", "fit": 1}, "method": "One abrupt interface between two stoichiometric slabs in vacuum, at 0 K, with the film strained to the substrate. Indices are on the axes of each space group's standard setting. Each crystal was relaxed beforehand in r²SCAN+rVV10 in VASP. The learned potential PET-MAD ranked its faces and endings, and with D3 chose the arrangement, and but for magnetic metals and some other magnets set the film's thinning and inner displacements and each slab's far face, which DFT holds as they are. r²SCAN+rVV10 in our DFT code (PAW, 480 eV, dipole correction) relaxed up to 6 Å on each side of the interface, and the same atoms of each slab alone, for up to three pairs of endings. The values are those of the pair with the highest work of separation less the cost of its two cuts, which is the potential's less what the bare slabs gain in DFT.", "check_against_measurements": {"summary": "The works were compared with published values for 30 pairs. The 6 pairs of solid elements, whose values rest on estimated surface energies, were 0.27 J/m² off (root mean square), but the 24 of a metal on a carbide, nitride or boride, mostly measured as liquid drops and then raised by 28% (the median by which the solid metals' calculated surface energies exceed their liquids' measured surface tensions), were 1.3 J/m² too high on average, and their differences hardly beat predicting none (1.15 against 1.26 J/m²). The work functions of 41 faces, nearly all of elements, were 0.31 eV off, and 0.11 eV too low on average. Works between other compounds, and the distance, are unchecked. About a fifth of the library was added after this comparison: most of its magnets, ordered alloys and semimetals, every crystal of over 24 atoms, and those with Pr, Nd or a noble gas.", "properties": {"work of separation": {"bar": "missed, with an error in a change of 1.18 J/m², against a bar of 0.45 and 1.44 for predicting no change", "least_change_taken_as_resolved": "1.45 J/m²"}, "contact potential": {"bar": "missed, with an error in a change of 0.41 eV, against a bar of 0.30 and 0.82 for predicting no change", "least_change_taken_as_resolved": "0.45 eV"}}}, "warnings": ["Nothing tests how far the two crystals would react in time, or whether this interface could be grown. Other faces, endings or oxygen contents can give very different values."], "substrate": {"formula": "PtTe2", "space_group": "P-3m1", "lattice_lengths_A": [4.042, 4.042, 5.304], "face": "(0001)", "cells_in_the_ending": 1, "outer_planes_before_relaxing": "Te, Pt at 1.4 Å, Te at 2.7 Å", "on_the_relaxed_bare_face": "each element's outermost atom lies at a depth of 0.0 Å for Te and 1.4 Å for Pt", "bare_work_function_eV": 4.49}, "film": {"formula": "Cu", "space_group": "Fm-3m", "lattice_lengths_A": [3.569, 3.569, 3.569], "face": "(110)", "cells_in_the_ending": 1, "outer_planes_before_relaxing": "Cu, Cu at 1.3 Å, Cu at 2.5 Å", "note": "The lattice lengths are the unstrained crystal's, and the bare levels the strained film's.", "bare_work_function_eV": 4.55}, "fit": "8 cells of Cu(110) on 5 of PtTe₂(0001), with [001] along [1-100], in 70.8 Å² and 125 atoms; the film is strained by +0.1% and −1.9% in the plane and +1.2% along its normal", "values": {"work_of_separation_J_per_m2": 1.49, "shortest_distance_across_A": 2.6, "contact_potential_eV": 0.06}, "standard_errors": {}, "definitions": {"work_of_separation_J_per_m2": "The energy to part the interface into two relaxed slabs, with the film still strained.", "shortest_distance_across_A": "The shortest distance between an atom of the substrate and one of the film.", "contact_potential_eV": "The film's work function less the substrate's, on the bare faces that join."}, "search": ["the learned potential PET-MAD, with D3's dispersion, relaxed 32 placings, and has a work of separation of 1.71 J/m² for this one", "PtTe₂ ends, before relaxing and in one cell of its face, in Te, Pt at 1.4 Å, Te at 2.7 Å"], "other_endings": [], "bonding": "shortest distance across 2.60 Å (Cu–Te, the film's atom first); contacts within 1.17 times their covalent radii and 0.7 Å of both atoms' shortest: Cu–Te 26.9 per nm² at 2.60–3.10 Å", "structure": {"cell_A": [[0.0, 7.002, 0.0], [-10.106, -3.501, 0.0], [0.0, 0.0, 40.32]], "symbols": "Te Pt Te Te Pt Te Te Pt Te Te Pt Te Te Pt Te Te Pt Te Te Pt Te Te Pt Te Te Pt Te Te Pt Te Te Pt Te Te Pt Te Te Pt Te Te Pt Te Te Pt Te Cu Cu Cu Cu Cu Cu Cu Cu Cu Cu Cu Cu Cu Cu Cu Cu Cu Cu Cu Cu Cu Cu Cu Cu Cu Cu Cu Cu Cu Cu Cu Cu Cu Cu Cu Cu Cu Cu Cu Cu Cu Cu Cu Cu Cu Cu Cu Cu Cu Cu Cu Cu Cu Cu Cu Cu Cu Cu Cu Cu Cu Cu Cu Cu Cu Cu Cu Cu Cu Cu Cu Cu Cu Cu Cu Cu Cu Cu Cu Cu", "substrate_atoms": 45, "positions_from_the_learned_potential_A": [[-6.07, 1.16, 6.91], [-8.09, -0.0, 8.3], [-8.09, 2.33, 9.66], [-6.06, 1.17, 12.3], [-8.08, -0.0, 13.67], [-8.08, 2.33, 15.03], [-6.04, 1.1, 17.57], [-8.08, -0.05, 18.87], [-8.08, 2.38, 20.29], [-2.03, 1.16, 6.91], [-4.05, -0.0, 8.3], [-4.05, 2.33, 9.66], [-2.02, 1.17, 12.3], [-4.04, -0.0, 13.67], [-4.04, 2.33, 15.03], [-2.04, 1.1, 17.57], [-4.04, -0.05, 18.94], [-4.04, 2.34, 20.43], [-4.05, 4.66, 6.91], [-6.07, 3.5, 8.3], [-6.07, -1.17, 9.66], [-4.04, 4.67, 12.3], [-6.06, 3.5, 13.67], [-6.06, -1.17, 15.03], [-4.04, 4.61, 17.59], [-6.05, 3.45, 18.91], [-6.09, -1.14, 20.39], [-8.09, -2.34, 6.91], [-0.0, 7.0, 8.3], [-0.0, 2.33, 9.66], [-8.08, -2.33, 12.3], [0.0, 0.0, 13.67], [-0.0, 2.33, 15.03], [-8.07, -2.39, 17.53], [-10.1, 3.46, 18.87], [-10.09, -1.12, 20.29], [-0.0, 4.66, 6.91], [-2.02, 3.5, 8.3], [-2.03, 5.83, 9.66], [-10.11, 1.17, 12.3], [-2.02, 3.5, 13.67], [-2.02, 5.83, 15.03], [-0.01, 4.61, 17.53], [-2.02, 3.45, 18.91], [-1.98, 5.86, 20.39], [-4.03, -1.19, 33.41], [-2.77, 4.06, 32.24], [-4.03, -1.19, 30.95], [-2.77, 4.06, 29.69], [-4.03, -1.19, 28.44], [-2.77, 4.06, 27.18], [-4.03, -1.19, 25.93], [-2.76, 4.07, 24.66], [-4.03, -1.2, 23.41], [-2.76, 4.03, 22.14], [-4.03, 2.31, 33.41], [-2.77, 0.56, 32.24], [-4.03, 2.31, 30.95], [-2.77, 0.56, 29.69], [-4.03, 2.31, 28.44], [-2.77, 0.56, 27.18], [-4.03, 2.32, 25.93], [-2.78, 0.56, 24.67], [-4.03, 2.33, 23.42], [-2.77, 0.6, 22.18], [-6.56, -1.19, 33.41], [-5.29, 4.06, 32.24], [-6.56, -1.19, 30.95], [-5.3, 4.06, 29.69], [-6.56, -1.19, 28.44], [-5.3, 4.06, 27.18], [-6.56, -1.18, 25.93], [-5.3, 4.07, 24.66], [-6.55, -1.18, 23.38], [-5.3, 4.03, 22.14], [-6.56, 2.31, 33.41], [-5.29, 0.56, 32.24], [-6.56, 2.31, 30.95], [-5.3, 0.56, 29.69], [-6.56, 2.31, 28.44], [-5.3, 0.56, 27.18], [-6.57, 2.31, 25.93], [-5.29, 0.56, 24.67], [-6.57, 2.3, 23.43], [-5.28, 0.6, 22.18], [-9.09, -1.19, 33.41], [-7.82, 4.06, 32.24], [-9.08, -1.19, 30.95], [-7.82, 4.06, 29.69], [-9.09, -1.19, 28.44], [-7.82, 4.07, 27.18], [-9.1, -1.19, 25.93], [-7.82, 4.08, 24.68], [-9.09, -1.19, 23.41], [-7.82, 4.08, 22.21], [-9.09, 2.31, 33.41], [-7.82, 0.56, 32.24], [-9.08, 2.31, 30.95], [-7.82, 0.56, 29.69], [-9.09, 2.31, 28.44], [-7.82, 0.56, 27.18], [-9.07, 2.31, 25.93], [-7.83, 0.55, 24.64], [-9.08, 2.31, 23.41], [-7.82, 0.54, 22.1], [-1.51, 2.31, 33.41], [-0.24, 0.56, 32.24], [-1.5, 2.31, 30.95], [-0.24, 0.56, 29.69], [-1.51, 2.31, 28.44], [-0.24, 0.56, 27.17], [-1.5, 2.31, 25.94], [-0.24, 0.55, 24.64], [-1.5, 2.31, 23.44], [-0.25, 0.54, 22.11], [-1.51, 5.81, 33.41], [-0.24, 4.06, 32.24], [-1.5, 5.81, 30.95], [-0.24, 4.06, 29.69], [-1.51, 5.81, 28.44], [-0.25, 4.07, 27.18], [-1.51, 5.82, 25.93], [-0.25, 4.08, 24.68], [-1.51, 5.82, 23.38], [-0.24, 4.08, 22.21]], "relaxed_positions_A": [[-6.07, 1.16, 6.91], [-8.09, -0.0, 8.3], [-8.09, 2.33, 9.66], [-6.06, 1.17, 12.3], [-8.08, 0.0, 13.67], [-8.08, 2.33, 15.03], [-6.04, 1.07, 17.54], [-8.08, -0.06, 18.84], [-8.08, 2.39, 20.31], [-2.03, 1.16, 6.91], [-4.05, -0.0, 8.3], [-4.05, 2.33, 9.66], [-2.02, 1.17, 12.3], [-4.04, 0.0, 13.67], [-4.04, 2.33, 15.03], [-2.03, 1.07, 17.54], [-4.04, -0.08, 18.87], [-4.04, 2.33, 20.43], [-4.05, 4.66, 6.91], [-6.07, 3.5, 8.3], [-6.07, -1.17, 9.66], [-4.04, 4.67, 12.3], [-6.06, 3.5, 13.67], [-6.06, -1.17, 15.03], [-4.04, 4.57, 17.55], [-6.05, 3.43, 18.85], [-6.08, -1.15, 20.39], [-8.09, -2.34, 6.91], [-0.0, 7.0, 8.3], [-0.0, 2.33, 9.66], [-8.08, -2.33, 12.3], [0.0, 0.0, 13.67], [0.0, 2.33, 15.03], [-8.07, -2.4, 17.52], [-10.1, 3.44, 18.84], [-10.11, -1.11, 20.3], [-0.0, 4.66, 6.91], [-2.02, 3.5, 8.3], [-2.03, 5.83, 9.66], [-10.11, 1.17, 12.3], [-2.02, 3.5, 13.67], [-2.02, 5.83, 15.03], [-0.0, 4.6, 17.52], [-2.03, 3.43, 18.85], [-2.0, 5.85, 20.39], [-4.03, -1.17, 33.48], [-2.77, 4.08, 32.32], [-4.03, -1.17, 31.02], [-2.77, 4.08, 29.77], [-4.03, -1.17, 28.52], [-2.76, 4.08, 27.24], [-4.03, -1.18, 25.98], [-2.76, 4.08, 24.7], [-4.03, -1.17, 23.44], [-2.78, 4.06, 22.18], [-4.03, 2.33, 33.48], [-2.77, 0.58, 32.32], [-4.03, 2.33, 31.02], [-2.77, 0.58, 29.77], [-4.03, 2.33, 28.52], [-2.77, 0.58, 27.24], [-4.03, 2.34, 25.98], [-2.77, 0.58, 24.71], [-4.03, 2.34, 23.44], [-2.77, 0.61, 22.21], [-6.56, -1.17, 33.48], [-5.29, 4.08, 32.32], [-6.55, -1.17, 31.02], [-5.29, 4.08, 29.77], [-6.56, -1.17, 28.52], [-5.3, 4.08, 27.24], [-6.56, -1.16, 25.97], [-5.3, 4.08, 24.7], [-6.55, -1.16, 23.41], [-5.29, 4.06, 22.18], [-6.56, 2.33, 33.48], [-5.29, 0.58, 32.32], [-6.55, 2.33, 31.02], [-5.29, 0.58, 29.77], [-6.56, 2.33, 28.52], [-5.29, 0.58, 27.24], [-6.56, 2.33, 25.98], [-5.29, 0.58, 24.71], [-6.56, 2.33, 23.45], [-5.29, 0.61, 22.21], [-9.08, -1.17, 33.48], [-7.82, 4.08, 32.32], [-9.08, -1.17, 31.02], [-7.82, 4.08, 29.77], [-9.08, -1.17, 28.52], [-7.82, 4.09, 27.24], [-9.09, -1.17, 25.97], [-7.82, 4.09, 24.72], [-9.09, -1.17, 23.43], [-7.82, 4.1, 22.24], [-9.08, 2.33, 33.48], [-7.82, 0.58, 32.32], [-9.08, 2.33, 31.02], [-7.82, 0.58, 29.77], [-9.08, 2.33, 28.52], [-7.82, 0.58, 27.24], [-9.08, 2.33, 25.97], [-7.82, 0.57, 24.68], [-9.08, 2.33, 23.43], [-7.82, 0.56, 22.14], [-1.5, 2.33, 33.48], [-0.24, 0.58, 32.32], [-1.5, 2.33, 31.02], [-0.24, 0.58, 29.77], [-1.51, 2.33, 28.52], [-0.24, 0.58, 27.23], [-1.5, 2.33, 25.98], [-0.24, 0.57, 24.68], [-1.5, 2.33, 23.45], [-0.25, 0.56, 22.14], [-1.5, 5.83, 33.48], [-0.24, 4.08, 32.32], [-1.5, 5.83, 31.02], [-0.24, 4.08, 29.77], [-1.51, 5.83, 28.52], [-0.24, 4.09, 27.24], [-1.51, 5.84, 25.97], [-0.24, 4.09, 24.72], [-1.51, 5.84, 23.41], [-0.24, 4.1, 22.24]], "largest_force_eV_per_A": 0.019}, "run_times": ["structure search with the learned potential PET-MAD and D3 (125 atoms): 136 s on 16 vCPUs (Intel Xeon).", "r²SCAN+rVV10 relaxation of a slab in our DFT code, 3 runs (45 to 125 atoms): 87 to 510 s each on 16 vCPUs (Intel Xeon).", "r²SCAN+rVV10 single point of a slab in our DFT code, 3 runs (45 to 125 atoms): 98 to 948 s each on 16 vCPUs (AMD EPYC, Intel Xeon)."]}